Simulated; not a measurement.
{"formula": "Cs2TeI6", "space_group": "Fm-3m", "property": "a calculation that gave no result", "of": "the gap in a hybrid that is tuned to an exact condition in this crystal", "method": {"name": "an optimally tuned hybrid, starting from the crystal as relaxed in r²SCAN+rVV10", "program": "Our DFT code; Quantum ESPRESSO 7.5 and the patched development version 8.0dev_s227 for the tuning; Wannier90 4.0.3", "in_general": "It is a PBE-based variant of Wing et al.'s hybrid (arXiv:2012.03278). Exact exchange has a share 1/ε∞ at long range. At short range it is tuned until removing an electron from a valence Wannier function costs its level's depth. Elements beyond Ni bring spin–orbit coupling. On 16 simple solids' measured cells, ours missed measured gaps by 0.13 eV on average, 0.4 at worst, allowing for omitted zero-point motion. Quantum ESPRESSO gives the energies, Wannier90 the function, pydefect the images' term and our DFT code the bands. Our own scripts find the share and the function's level and spread, and take spin–orbit coupling and off-mesh edges from a simpler hybrid."}, "notes": ["Its times may leave out other runs that it had begun."], "structure": {"cell": {"a": 11.683}, "sites": [["Cs", "8c", 0.25, 0.25, 0.25], ["Te", "4a", 0, 0, 0], ["I", "24e", 0.252, 0, 0]], "relaxed_in": "r²SCAN+rVV10", "starting_structure": "a calculated one from the Materials Project"}, "notes_on_the_results": {"notes": ["The Wannier function is too spread out for the tuning's supercell."]}, "run_times": {"this_calculation": ["Our DFT code, r²SCAN DFPT permittivity and Born charges with their ground state (9 atoms, 4×4×4 k-mesh, 4×4×4 k-mesh for the density and further k-points of its own for the field's response): 16 s on 16 vCPUs (Intel Xeon)."]}}